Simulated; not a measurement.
{"formula": "Pt2Si", "space_group": "I4/mmm", "property": "relaxed structure and ground state", "method": {"name": "MS2", "program": "VASP 6.6.1", "in_general": "The crystal is relaxed with density functional theory in VASP, a plane-wave PAW code, using MS2, a meta-GGA functional, with spin. DFT starts from a learned potential's guess (PET-MAD or PET-OMat) where that lies near the starting structure, and from the starting structure too where the guess goes far. A few collinear magnetic orders are tried wherever a moment survives, and the relaxation keeps the starting symmetry unless such an order lowers it. All this is at 0 K, for perfectly ordered crystals, without zero-point energy, spin–orbit coupling, a Hubbard U or long-range dispersion forces. VASP gives the energies, forces and stresses, and our own optimiser moves the atoms and the cell, with the stress corrected for the finite cutoff. In our tests, runs on one structure settled in states up to 0.17 eV per atom apart, and volumes were up to 8% too small."}, "structure": {"cell": {"a": 3.926, "c": 5.916}, "sites": [["Pt", "4d", 0, 0.5, 0.25], ["Si", "2a", 0, 0, 0]], "relaxed_in": "MS2", "starting_structure": "a measured one from the Crystallography Open Database", "before_relaxation": {"space_group": "I4/mmm", "cell": {"a": 3.948, "c": 5.963}, "sites": [["Pt", "4d", 0, 0.5, 0.25], ["Si", "2a", 0, 0, 0]]}}, "values": {"volume_Å3_per_atom": 15.19, "density_g_per_cm3": 15.24, "formation_energy_eV_per_atom": -0.632, "band_gap_eV": 0.0, "magnetic_order": "none"}, "measured": ["Measured at an unlisted temperature: a = 3.948 Å and c = 5.963 Å (Zeitschrift für Metallkunde 69, 524, 1978; COD 1539010). The relaxed volume is 1.9% smaller."], "notes_on_the_results": {"notes": ["Relaxed Pt₂Si: space group I4/mmm, 3 atoms in the primitive cell, 15.19 Å³ per atom, 15.24 g/cm³", "Neighbours: Pt has 4 Si at 2.46 Å and 6 Pt (4 at 2.78 and 2 at 2.96 Å). Si has 8 Pt at 2.46 Å [cube]. The shortest Si–Si distance is 3.93 Å.", "Formation energy: −0.632 eV per atom, from fcc Pt (space group Fm-3m) and Si (space group Fd-3m).", "Magnetism: no moments. No lower state came from starting with parallel spins.", "Band gap (MS2): none, so it is a metal. The density of states at the Fermi level, averaged over about 0.1 eV, is 0.25 per eV per atom."]}, "run_times": {"this_calculation": ["VASP, MS2 single point, 3 runs (3 atoms, light settings): from 26 s (8×8×8 k-mesh) to 38 s (8×8×8 k-mesh, spin-polarised) on 4 vCPUs, summing to 92 s.", "The learned potential PET-OMat, finite-difference Hessian to precondition DFT's relaxation, 2 runs (3 atoms): 9 s each on 4 vCPUs (AMD EPYC).", "VASP, MS2 relaxation (3 atoms, 432 k-points, 6 steps): 2.6 min on 4 vCPUs (AMD EPYC).", "VASP, MS2 relaxation (3 atoms, 2,400 k-points, 4 steps): 1.8 min on 16 vCPUs (AMD EPYC).", "VASP, MS2 single point with band energies (3 atoms, 10×10×10 k-mesh, bands at 219 k-points): 2.1 min on 4 vCPUs (AMD EPYC).", "Together these used 55 vCPU-minutes."]}}